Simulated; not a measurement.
{"formula": "NH4Mg(HSO4)(SO4)·2H2O", "space_group": "P-1", "property": "refractive index and optical absorption", "method": {"name": "r²SCAN+rVV10 by independent particles, moved to HSE06's gap, without excitons, local fields, phonons or spin–orbit coupling", "program": "dft", "known_error": "In our tests on 54 crystals with direct gaps over 1.2 eV, it missed the refractive index measured below the gap by 3% on average, while Abbe numbers were about a quarter too high, and absorption near the edge was often only half the measured."}, "notes": ["Local fields would lower the index and the absorption most for light polarised perpendicular to its chains.", "The onsets share the error of HSE06's gap. In our tests on 19 crystals other than halides to which it gave over 6 eV, HSE06 missed the measured gap, mostly an edge of absorption, by 0.65 eV on average, and was usually too narrow.", "The remaining notes are on the crystal's structure and ground state.", "The gap in r²SCAN+rVV10 is typically 20 to 30% too narrow, by our tests."], "values": {"refractive_index_at_long_wavelengths": 1.54, "electronic_permittivity": 2.36, "refractive_index_at_589_nm": 1.54, "refractive_index_at_589_nm_by_polarisation": {"at 34° from c": 1.54, "at 52° from b": 1.54, "at 30° from a": 1.56}, "birefringence_at_long_wavelengths": 0.02, "birefringence_at_589_nm": 0.02, "abbe_number": 90, "onset_of_direct_absorption_at_1_per_μm_eV": 8.69, "onset_above_band_gap_eV": 1.23, "onset_of_direct_absorption_at_10_per_μm_eV": 9.63, "direct_absorption_at_589_nm_per_μm": 0, "efficiency_of_an_ideal_solar_cell_0.5_μm_thick_by_direct_absorption_percent": 0.0}, "structure": {"cell": {"a": 7.002, "b": 7.661, "c": 8.239, "alpha": 85.36, "beta": 73.81, "gamma": 76.95}, "sites": [["N", "2i", 0.2429, 0.261, 0.4937], ["H", "2i", 0.117, 0.0424, 0.8308], ["H", "2i", 0.1195, 0.3005, 0.4449], ["H", "2i", 0.1978, 0.5814, 0.1188], ["H", "2i", 0.2149, 0.3172, 0.6099], ["H", "2i", 0.2612, 0.7847, 0.488], ["H", "2i", 0.2718, 0.1246, 0.5063], ["H", "2i", 0.3224, 0.9212, 0.8488], ["H", "2i", 0.3687, 0.2972, 0.412], ["H", "2i", 0.3908, 0.4578, 0.1584], ["Mg", "2i", 0.253, 0.2527, 0.992], ["S", "2i", 0.2006, 0.618, 0.7648], ["S", "2i", 0.2899, 0.8999, 0.2357], ["O", "2i", 0.0527, 0.7215, 0.9071], ["O", "2i", 0.0857, 0.8699, 0.2645], ["O", "2i", 0.1422, 0.6678, 0.6041], ["O", "2i", 0.2024, 0.4242, 0.797], ["O", "2i", 0.2474, 0.0443, 0.8511], ["O", "2i", 0.261, 0.4578, 0.1361], ["O", "2i", 0.3118, 0.0837, 0.1879], ["O", "2i", 0.3437, 0.8705, 0.4094], ["O", "2i", 0.4025, 0.6555, 0.7486], ["O", "2i", 0.4388, 0.7714, 0.1164]], "relaxed_in": "r²SCAN+rVV10", "starting_structure": "a calculated one from the Open Quantum Materials Database"}, "ground_state": {"method": "r²SCAN+rVV10", "program": "dft", "energy_above_hull_meV_per_atom": 0, "magnetic_order": "none"}, "notes_on_the_results": {"notes": ["Every transition is moved up by 1.33 eV, which makes the least direct gap 7.50 eV, as in HSE06. The band gap in HSE06 is 7.46 eV, and without phonons nothing is absorbed between the two.", "The transition across r²SCAN+rVV10's least direct gap, at Γ, is forbidden or nearly so: its Kane energy 2|p|²/m is under 0.01 eV. The first transition at that point whose mean Kane energy is 1 eV or more lies 1.18 eV higher.", "Direct absorption that is under 1 per μm, but can still matter in a thick piece, begins at the least direct gap of 7.50 eV.", "Some polarisation reaches 1 per μm at 8.67 eV, and at 9.03 eV all of them do, a spread of 0.36 eV. The first polarisation lies at 41° from c and the last at 14° from b, 73° apart.", "Up to 15 eV, the mean ε₂, smoothed by 0.1 eV, has a peak of 3.4 at 11.4 eV."]}, "run_times": {"this_property": ["HSE06 single point with band energies (46 atoms, 12 k-points, bands at 4 k-points): 16 s on 16 vCPUs (AMD EPYC).", "r²SCAN+rVV10 single point with independent-particle optics (46 atoms, 45 k-points, 207 bands, k·p interpolation between the k-points): 25 s on 16 vCPUs (AMD EPYC).", "r²SCAN+rVV10 single point with independent-particle optics (46 atoms, 45 k-points, 1 k-point for the optics, 78 empty bands): 13 s on 16 vCPUs (AMD EPYC).", "Together these used 14 vCPU-minutes."]}}